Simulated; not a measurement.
{"formula": "Na5InCl6", "space_group": "C2/m", "property": "spin–orbit splittings at the band edges", "method": {"name": "r²SCAN with spin–orbit coupling", "program": "dft", "known_error": "In our tests on 11 semiconductors with no atom heavier than tellurium, r²SCAN's split-off energies were typically 5% under the measured ones (in Carrier and Wei, arXiv:cond-mat/0403409), while its gaps are usually too narrow, and its spin splittings have had only one test against measurement (Sakano et al., arXiv:1205.3005)."}, "notes": ["The bands, and so the gap, were made self-consistent with spin–orbit coupling, with no atom moved.", "The crystal has an inversion, which with time reversal keeps every level twofold, so no band's spins are split.", "Coordinates of k are in the reciprocal axes of the conventional cell.", "The remaining notes are on the crystal's structure and ground state.", "The gap of a halide in r²SCAN+rVV10 is typically 25 to 35% too narrow, by our tests."], "structure": {"cell": {"a": 7.039, "b": 12.16, "c": 6.996, "beta": 109.82}, "sites": [["Na", "2a", 0, 0, 0], ["Na", "4g", 0, 0.3384, 0], ["Na", "4h", 0, 0.168, 0.5], ["In", "2d", 0, 0.5, 0.5], ["Cl", "4i", 0.2329, 0, 0.7659], ["Cl", "8j", 0.2333, 0.1787, 0.2403]], "relaxed_in": "r²SCAN+rVV10", "starting_structure": "a calculated one from the Alexandria database"}, "values": {"r²SCAN_gap_without_the_coupling_eV": 3.75, "r²SCAN_gap_with_the_coupling_eV": 3.73, "valence_top_at": "near k = (0.02, 0.31, 0.48)", "conduction_bottom_at": "zone-boundary point k = (0, 0, 0.5)", "valence_spin_splitting_meV": 0, "valence_spin_splitting_coefficient_α_eV_Å": 0, "conduction_spin_splitting_meV": 0, "conduction_spin_splitting_coefficient_α_eV_Å": 0}, "ground_state": {"method": "r²SCAN+rVV10", "program": "dft", "energy_above_hull_meV_per_atom": 42, "magnetic_order": "none"}, "notes_on_the_results": {"notes": ["Without the coupling, neither edge is a threefold level that lies clear of the other bands, so no split-off energy is given."]}, "run_times": {"this_property": ["r²SCAN single point, 2 runs (12 atoms): 14 s (36 k-points) and 27 s (135 k-points) on 4 vCPUs (Intel Xeon).", "r²SCAN single point with band energies (12 atoms, 36 k-points, bands at 66 k-points): 4 s on 16 vCPUs (AMD EPYC).", "r²SCAN single point with band energies (12 atoms, 36 k-points, bands at 27 k-points): 20 s on 4 vCPUs (Intel Xeon).", "r²SCAN+SOC single point with band energies (12 atoms, 36 k-points, with a search for the band edges over many further k-points): 22 s on 16 vCPUs (Intel Xeon).", "Together these used 11 vCPU-minutes."]}}